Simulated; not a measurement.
{"formula": "Ag6TiCl12", "space_group": "R-3", "property": "band gap", "method": {"name": "HSE06, without phonons or spin–orbit coupling", "program": "dft", "known_error": "In our tests HSE06 closed several narrow gaps, of up to 0.3 eV, and an optical one of 0.75 eV. A zero can also be false where the real crystal has a lower symmetry."}, "notes": ["The calculation keeps the crystal's symmetry, so it could miss a gap that needs orbitals or charges to order, or atoms to pair."], "caution": "The crystal's structure or ground state is in some doubt; see the notes after the results.", "structure": {"cell": {"a": 11.309, "c": 11.76}, "sites": [["Ag", "18f", 0.0151, 0.2563, 0.6344], ["Ti", "3a", 0, 0, 0], ["Cl", "18f", 0.006, 0.1933, 0.3795], ["Cl", "18f", -0.0061, 0.8284, 0.1169]], "relaxed_in": "r²SCAN+rVV10", "starting_structure": "a calculated one from the Alexandria database"}, "values": {"band_gap_eV": 0.0}, "ground_state": {"method": "r²SCAN+rVV10", "program": "dft", "energy_above_hull_meV_per_atom": 28, "band_gap_eV": 0.0, "magnetic_order": "none"}, "notes_on_the_results": {"notes": ["The bands touch, cross or nearly do, so any gap is under 0.05 eV.", "The band edges aren't followed once the gap has closed, so how far the bands overlap or have crossed is unknown.", "The remaining notes are on the crystal's structure and ground state.", "The ground state's Fermi level lies about 0.2 eV below a gap of about 1.1 eV, with 2 holes between them for every 19 atoms.", "By the formula's charges, there are holes on its Ag or its anions, which r²SCAN+rVV10 may spread too far. So the real crystal may have moments or a gap, as most other salts with such holes do in our calculations."]}, "run_times": {"this_property": ["HSE06 single point with band energies (19 atoms, 54 k-points, bands at 7 k-points): 77 s on 16 vCPUs (Intel Xeon).", "HSE06 single point (19 atoms, 54 k-points): 36 s on 16 vCPUs (Intel Xeon).", "Together these used 30 vCPU-minutes."]}}